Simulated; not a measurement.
{"formula": "SrCa2As2", "space_group": "P-3m1", "property": "lattice thermal conductivity", "of": {"temperature_K": 300}, "method": {"name": "the phonons' Boltzmann equation with three-phonon, four-phonon and isotope scattering, and wave-like tunnelling between branches, on forces from r²SCAN+rVV10", "program": "The DFT code, phono3py 4.13 and FourPhonon 1.3, with our own scripts for the force constants", "known_error": "In our test of r²SCAN near 300 K on 44 crystals that are bonded in three dimensions, it lay typically 13% above single crystals' measured values and 50% above polycrystals', and one in ten was off by a factor of 2."}, "notes": ["The crystal is taken as perfectly ordered, and any mixing of its elements on one kind of site, as in a solid solution, would usually lower the conductivity, and greatly if their masses differ widely.", "The conductivity is a mean over directions, for the perfect lattice as it is at 0 K, whether or not that survives to this temperature.", "The force constants were fitted to the forces in 114 randomly displaced supercells, with Born charges found by perturbation theory with r²SCAN.", "The strongest bonds set the cubic forces' share, which says little of a loosely held atom.", "The carriers' medians are weighted by the heat that each mode carries, and that of the free path needn't be the product of the other two. These medians follow whichever modes still carry the heat, so more scattering can raise them.", "Branches are counted from the lowest at each wavevector.", "The phonons' mesh has 2,475 wavevectors, and a listed mode's share of the heat is that of all its equivalent wavevectors together. The modes nearest Γ also stand for the longer waves that the mesh misses, so their shares, and those of the lowest frequencies, depend on the mesh.", "Tunnelling between branches is in the conductivity, and is left out of the shares of the heat and of the medians.", "The grains' walls are taken to scatter every phonon. The values by axis within one grain have the bulk crystal's tunnelling.", "Wavevectors q are in the reciprocal axes of the conventional cell.", "The remaining notes are on the crystal's structure and ground state.", "The gap in r²SCAN+rVV10 is typically 20 to 30% too narrow, by our tests."], "values": {"conductivity_W_per_m_K": 3.7, "conductivity_by_axis_W_per_m_K": {"a": 3.5, "b": 3.5, "c": 4.0}, "isotopically_pure_conductivity_W_per_m_K": 3.7, "conductivity_in_100_nm_grains_W_per_m_K": 2.6, "conductivity_by_axis_within_one_100_nm_grain_W_per_m_K": {"a": 2.5, "b": 2.5, "c": 2.8}, "frequency_below_which_heat_is_carried_in_100_nm_grains_cm-1": {"50%": 68, "90%": 125}, "percent_of_heat_by_the_lowest_three_branches_in_100_nm_grains": 69, "lattice_thermal_diffusivity_mm2_per_s": 2.8, "isochoric_heat_capacity_MJ_per_m3_K": 1.31, "heat_carriers": {"median_free_path_nm": 26, "median_speed_km_per_s": 2.5, "median_lifetime_ps": 9.1, "percent_of_heat_capacity_that_carries_half_the_heat": 1.9}, "frequency_below_which_heat_is_carried_cm-1": {"50%": 57, "90%": 114}, "percent_of_heat_by_frequency_cm-1": {"0 to 20": 14, "20 to 40": 16, "40 to 60": 22, "60 to 80": 22, "80 to 100": 12, "100 to 120": 6, "120 to 140": 4, "over 140": 5}, "percent_of_heat_by_branch": {"1": 21, "2": 30, "3": 25, "4": 6, "5": 5, "6": 2, "7 to 15": 10}, "modes_that_carry_the_most_heat": [{"branch": 2, "at": "q = (1/15, 0, 1/11)", "equivalent_wavevectors": 6, "frequency_cm-1": 20, "speed_km_per_s": 3.0, "lifetime_ps": 160, "percent_of_heat": 4.2}, {"branch": 1, "at": "q = (1/15, 0, 1/11)", "equivalent_wavevectors": 6, "frequency_cm-1": 16, "speed_km_per_s": 2.8, "lifetime_ps": 130, "percent_of_heat": 3.1}, {"branch": 3, "at": "q = (1/15, 0, 0)", "equivalent_wavevectors": 6, "frequency_cm-1": 25, "speed_km_per_s": 4.6, "lifetime_ps": 30, "percent_of_heat": 2.4}, {"branch": 3, "at": "q = (0, 1/15, 1/11)", "equivalent_wavevectors": 6, "frequency_cm-1": 33, "speed_km_per_s": 4.9, "lifetime_ps": 33, "percent_of_heat": 2.3}, {"branch": 3, "at": "q = (0, 0, 1/11)", "equivalent_wavevectors": 2, "frequency_cm-1": 15, "speed_km_per_s": 3.7, "lifetime_ps": 120, "percent_of_heat": 1.5}, {"branch": 1, "at": "q = (1/15, 0, 0)", "equivalent_wavevectors": 6, "frequency_cm-1": 13, "speed_km_per_s": 2.5, "lifetime_ps": 63, "percent_of_heat": 1.4}, {"branch": 2, "at": "q = (1/15, 0, 0)", "equivalent_wavevectors": 6, "frequency_cm-1": 17, "speed_km_per_s": 3.1, "lifetime_ps": 38, "percent_of_heat": 1.4}, {"branch": 3, "at": "q = (1/15, 1/15, 1/11)", "equivalent_wavevectors": 12, "frequency_cm-1": 47, "speed_km_per_s": 4.5, "lifetime_ps": 13, "percent_of_heat": 1.2}], "heat_capacity_weighted_anharmonic_linewidth_percent_of_frequency": 1.5, "cubic_forces_at_classical_thermal_displacements_percent_of_harmonic": 18, "four_phonon_percent_of_heat_carrying_phonons_scattering": 9, "tunnelling_percent_of_conductivity": 2}, "structure": {"cell": {"a": 4.798, "c": 7.574}, "sites": [["Sr", "1a", 0, 0, 0], ["Ca", "2d", "1/3", "2/3", 0.3532], ["As", "2d", "1/3", "2/3", 0.7575]], "relaxed_in": "r²SCAN+rVV10", "starting_structure": "a calculated one from the Alexandria database"}, "ground_state": {"method": "r²SCAN+rVV10", "program": "dft", "energy_above_hull_meV_per_atom": 0, "magnetic_order": "none"}, "notes_on_the_results": {"notes": ["The conductivity would be 11% higher without four-phonon scattering, and 1% lower in the relaxation-time approximation.", "Our own correction for the longest sound waves, which phono3py's mesh samples poorly, gives 8% of the conductivity.", "Tunnelling isn't calculated again for the mean values without four-phonon scattering, with one isotope of each element and in grains, but is held at 0.08 W/(m K).", "By the fitted force constants, the lowest optical mode at Γ is 100 cm⁻¹, moving the atoms mostly perpendicular to c, with 77% of its kinetic energy on As and 23% on Ca; and the lowest mode of the waves that double the cell, at A, is 60 cm⁻¹, moving the atoms mostly perpendicular to c, with 56% of its kinetic energy on Sr, 33% on As and 10% on Ca.", "A separate calculation of its harmonic spectrum, by frozen waves, found no imaginary mode at its own wavevectors."]}, "run_times": {"this_property": ["Drawing of randomly displaced supercells: 1 s on 4 vCPUs (Intel Xeon).", "r²SCAN+rVV10 single point, 66 runs: from 7 s (25 atoms, 12 k-points) to 21 s (30 atoms, 18 k-points) on 16 vCPUs (AMD EPYC), summing to 13 min.", "r²SCAN+rVV10 single point, 52 runs: from 14 s (20 atoms, 2×2×2 k-mesh) to 27 s (25 atoms, 8 k-points) on 4 vCPUs (AMD EPYC), summing to 17 min.", "r²SCAN DFPT permittivity and Born charges with their ground state (5 atoms, 144 k-points, further k-points of its own for the field's response): 34 s on 4 vCPUs (AMD EPYC).", "phono3py and FourPhonon, phonon Boltzmann transport with three-phonon scattering and randomly sampled four-phonon processes, after a fit of force constants to given forces (5 atoms, 2,475 three-phonon q-points): 2.9 min on 16 vCPUs (AMD EPYC).", "Together these used 5.5 vCPU-hours."]}}